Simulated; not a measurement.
{"what": "Modifying a surface, as before an etch: added O, on Ge(100)-(2×1), with one H on each dimer atom", "coverage": "4 O atoms in the cell, which is 3.1 per nm², or 1/2 for each (1×1) cell of the unreconstructed face", "series": "The coverage changes, through 1, 2, 4, 8, 16 and 24 in the cell.", "method": "Plane-wave PAW DFT in our DFT code, with a smooth cutoff centred on 570 eV, a Γ-centred 3×3 mesh, a dipole correction, and Gaussian smearing of 0.02 eV, extrapolated to zero. Slabs and gases were relaxed in r²SCAN+rVV10. RPBE, rev-vdW-DF2 and HSE06 are single points on the r²SCAN+rVV10 structures and lattice, and of those only rev-vdW-DF2 has dispersion. The cell keeps the untreated lattice, so a modified layer can be strained. Energies have no zero-point, thermal or spin–orbit terms, and none is a barrier. Each slab's energy had a search for lower electronic states, spin-polarised ones included (a lighter one in HSE06). Each gas is the lowest of a few shapes, in each functional's own lowest spin, which needn't be the measured ground state.", "starting_surface": "Ge₅₆H₂₄, over 128.0 Å². The slab was cut from the bulk crystal, with 7 atomic layers and an H-capped back. The lowest 2 layers and their H are held.", "search": "Basin hopping with short anneals, on the learned potentials PET-MAD-XS and PET-MAD-S (1.6), which have no spin, tried 4,870 structures, with the added atoms on the surface, in its bonds and beneath it. From the lowest, 400 more were tried on another learned potential. The lowest structures from other starting surfaces were also tried here, first on a learned potential. The surface's own atoms could move, but none was added or lost. A structure didn't count if a molecule had come off, if two like added atoms had bonded, if one lay among the held atoms, or if it stood over 6 Å above the starting top. DFT calculated 20 of them and relaxed 20, with PET-MAD-S choosing the optimiser's steps. The lowest in this cell needn't be the real surface's form, nor one that it can reach.", "known_errors": "This kind's check against measurements passed for structures, and missed for energies and levels. In r²SCAN+rVV10, 25 bond lengths of adatoms on metals, Si and Ge were off by a mean 1.3% (0.03 Å), and the commonest site was right in all 30 layers, though for I on Ni(100) the lowest structure was a rebuilt one, and not the measured overlayer. It overbound H, O, Cl and I on metals by a mean 12% of the bond to the free atom (0.41 eV in 14 cases, against a mark of 8%), and by 28% in the four with a halogen. On those 14, rev-vdW-DF2 erred by 12% and RPBE by 5%. They take the lowest calculated coverage, which can be below the measured one. In r²SCAN+rVV10, eight changes of a work function, ionisation energy or electron affinity were off by a mean 38% (0.51 eV, against a mark of 25%), and 11 of 12 measured signs were right. The largest error was 87% (2.6 eV), for O on diamond, where the search found a rebuilt layer that the real surface needn't have. No binding energy was checked on a semiconductor. Against nine measured enthalpies of reactions among main-group gases, the bare electronic energies were off by a mean 2% (0.16 eV) in r²SCAN+rVV10, 8% in RPBE, 5% in rev-vdW-DF2 and 2% in HSE06. Against four of tungsten's fluorides, which also lack spin–orbit coupling, r²SCAN+rVV10 overbound by a mean 7% (0.9 eV). Removal energies haven't been checked against measurements, and aren't etch rates. They can jump by several eV between coverages, with how well the hole heals. Of about 1,600 whose remaining atoms another calculation also reached, a fifth were over 10% lower with the rest in its lowest known form. RPBE's removal energies can be far below the others'. In one test each on Si, TiN and HfO₂, relaxing the slabs in RPBE at its own volume raised them by 1, 5 and 19% (up to 0.65 eV), which closed under a fifth of that difference. A second search, twice as hard and from another seed, ended over 0.05 eV a cell above or below the first in 3 of 78 plain overlayers, and in 33 of 76 rebuilt layers. Those 33 differed by a median 3% of the mean reaction energy (0.04 eV), and four by over 10%. On the same structures and one k-point, VASP differed from our DFT code by a mean 0.7% in both 173 reaction energies (0.01 eV) and 100 removal energies (0.03 eV). Lower structures can still have been missed. A rebuilt layer's shift of levels depends on the structure that its search ended in, which all the methods share. In 76 such layers a second search moved it by a mean 22% (0.24 eV) in r²SCAN+rVV10, and by up to 2 eV, with a change of sign. It moved 78 plain overlayers' shifts by a mean 4%, and seven of those by 0.05 to 0.5 eV.", "lowest_structure_in_r²SCAN+rVV10": "Back bonds broken in the cell: 1. Added atoms that lie beneath a neighbour: 0.", "reaction_energies_eV (negative is downhill)": [{"reaction": "1/2 O₂(g) → O(surface)", "mean_from_the_starting_surface": {"r²SCAN+rVV10": -2.67, "RPBE": -2.36, "rev-vdW-DF2": -2.61, "HSE06": -2.57}, "methods_on_its_sign": "they agree", "mean_from_2_to_4_in_the_cell": {"r²SCAN+rVV10": -2.71, "RPBE": -2.48, "rev-vdW-DF2": -2.69, "HSE06": -2.65}}, {"reaction": "O(g) → O(surface)", "mean_from_the_starting_surface": {"r²SCAN+rVV10": -5.5, "RPBE": -5.25, "rev-vdW-DF2": -5.69, "HSE06": -5.28}, "methods_on_its_sign": "they agree"}, {"reaction": "H₂O(g) → O(surface) + H₂(g)", "mean_from_the_starting_surface": {"r²SCAN+rVV10": -0.18, "RPBE": 0.01, "rev-vdW-DF2": -0.18, "HSE06": 0.05}, "methods_on_its_sign": "they disagree, though the two with dispersion agree"}], "taking_off_an_atom": {"about": "The energy to take one atom of the surface into the gas, alone or with ligands from within 5 Å. PET-MAD-S ranked up to 12 unlike atoms that have enough within that reach, mostly with only their own and the nearest others, and DFT relaxed what the easiest of those left behind. That had no further search, so each value is an upper bound on its reaction's energy in this cell. A lone atom was taken from a modified site. Bonds and moves are net changes, since a like atom can drop into the hole. Only these products were tried.", "from_this_surface": [{"leaves_as": "Ge(g)", "its_unpaired_electrons_in_r²SCAN+rVV10": 2, "energy_eV": {"r²SCAN+rVV10": 4.68, "RPBE": 3.82, "rev-vdW-DF2": 4.25, "HSE06": 4.43}, "methods_on_the_sign": "they agree", "bonds_cut": {"Ge–Ge": 2, "Ge–O": 2}, "net_bonds_gained_by_the_rest": {"Ge–O": 2}, "atoms_tried": 3, "largest_move_of_the_rest_Å": 2.52}, {"leaves_as": "GeO(g)", "its_unpaired_electrons_in_r²SCAN+rVV10": 0, "energy_eV": {"r²SCAN+rVV10": 4.02, "RPBE": 2.98, "rev-vdW-DF2": 3.41, "HSE06": 3.86}, "methods_on_the_sign": "they agree", "bonds_cut": {"O–H": 1, "Ge–Ge": 2, "Ge–O": 1}, "net_bonds_gained_by_the_rest": {"Ge–H": 1, "Ge–O": 1}, "its_ligands": "It had 1 of its 1 ligand already.", "atoms_tried": 12, "largest_move_of_the_rest_Å": 2.61}], "from_the_starting_surface": [{"leaves_as": "GeH(g)", "its_unpaired_electrons_in_r²SCAN+rVV10": 1, "energy_eV": {"r²SCAN+rVV10": 5.78, "RPBE": 4.53, "rev-vdW-DF2": 5.07, "HSE06": 5.62}, "methods_on_the_sign": "they agree", "bonds_cut": {"Ge–Ge": 3}, "its_ligands": "It had 1 of its 1 ligand already.", "atoms_tried": 3, "largest_move_of_the_rest_Å": 1.47, "with_the_rest_in_its_lowest_known_form": {"about": "Another calculation reached a lower structure of the remaining atoms, by taking GeI off the surface with H replaced by I (1 in the cell). Getting there from this one may take several hops, which weren't calculated.", "energy_eV": {"r²SCAN+rVV10": 5.58, "RPBE": 4.3, "rev-vdW-DF2": 4.84, "HSE06": 5.41}}}]}, "the_modified_layer": {"about": "All in r²SCAN+rVV10, as means over each group. For the surface's own atoms, two numbers are the values before and after the modification. Bonds are judged by distance. A back bond joins two of the starting surface's atoms, other than H and terminal groups, and counts as broken once it's 25% longer or another atom has gone into it. ICOHP (more negative for a stronger covalent bond, and not a bond energy) and the bond order ICOBI come from our DFT code's own, still provisional projection, and compare only between bonds of the same elements. Bader's charges are left out where their basins are in doubt. Löwdin's depend on the projection, and show only trends.", "added_atoms": [{"atoms": "3 O, bonded to 1 Ge and 1 H", "height_over_those_Å": 0.5, "Bader_charge_e": -1.21, "Löwdin_charge_e": -0.73, "O–H": {"length_Å": 0.966, "ICOHP_eV": -9.11, "ICOBI": 0.8}, "O–Ge": {"length_Å": 1.792, "ICOHP_eV": -7.18, "ICOBI": 0.81}}, {"atoms": "1 O, bonded to 2 Ge", "height_over_those_Å": 0.76, "Bader_charge_e": -1.27, "Löwdin_charge_e": -0.75, "O–Ge": {"length_Å": 1.798, "ICOHP_eV": -7.15, "ICOBI": 0.77}}], "lowest_and_highest_added_atom_over_the_starting_top_Å": [-0.63, 0.21], "mean_distance_to_the_nearest_like_added_atom_Å": {"O": 2.91}, "the_surface's_atoms": [{"atoms": "1 Ge, bonded to 1 O of the added atoms", "rise_Å": 0.0, "Bader_charge_e": [0.31, 0.68], "change_of_Löwdin_charge_e": 0.43, "back_bonds_an_atom": {"before": 3.0, "kept": 3.0}, "kept_back_bonds": {"to": "Ge", "length_Å": [2.464, 2.475], "ICOHP_eV": [-5.07, -5.06], "ICOBI": [0.9, 0.846]}}, {"atoms": "2 Ge, bonded to 2 O of the added atoms", "rise_Å": 0.05, "Bader_charge_e": [0.31, 1.23], "change_of_Löwdin_charge_e": 0.82, "back_bonds_an_atom": {"before": 3.0, "kept": 2.0, "broken": 1.0}, "kept_back_bonds": {"to": "Ge", "length_Å": [2.447, 2.447], "ICOHP_eV": [-5.22, -5.3], "ICOBI": [0.906, 0.825]}}], "broken_back_bonds_in_the_cell": 1}, "levels_eV": {"about": "The edges are the highest filled and lowest empty levels on the mesh, from the vacuum over the top face. The whole slab's are often states of its untreated back, so the upper half's take only levels with a third or more of their weight above about the starting slab's middle, and can jump by 1 eV or more as a level crosses that share. They are a thin slab's, which may be surface states, and aren't the bulk's ionisation energy or electron affinity.", "edges": {"r²SCAN+rVV10": {"before": {"whole_slab": [-4.92, -3.54], "upper_half": [-4.92, -3.54]}, "after": {"whole_slab": [-5.04, -3.56], "upper_half": [-5.04, -3.56]}}, "HSE06": {"before": {"whole_slab": [-5.09, -3.35], "upper_half": [-5.09, -3.35]}, "after": {"whole_slab": [-5.26, -3.42], "upper_half": [-5.26, -3.42]}}}, "rise_of_the_vacuum_level_over_the_held_atoms'_potential": {"r²SCAN+rVV10": 0.21, "RPBE": 0.17, "rev-vdW-DF2": 0.19, "HSE06": 0.25}}, "other_structures": {"others_that_r²SCAN+rVV10_relaxed_to_within_0.01_to_0.2_eV_a_cell": 4, "some_with_other_sites_or_bonds (which needn't be the next lowest)": [{"r²SCAN+rVV10_energy_above_this_one_eV_a_cell": 0.0, "added_atoms": "2 O bonded to 1 Ge and 1 H; 2 O bonded to 2 Ge. Broken bonds of the surface's own: 2."}, {"r²SCAN+rVV10_energy_above_this_one_eV_a_cell": 0.46, "added_atoms": "4 O bonded to 1 Ge and 1 H. Broken bonds of the surface's own: 0."}]}, "structure": {"about": "Relaxed in r²SCAN+rVV10, in Cartesian Å, and without its 54 deepest atoms.", "cell": [[11.313, 0.0, 0.0], [0.0, 11.313, 0.0], [0.0, 0.0, 30.0]], "added": ["O 2.84 2.80 12.92", "O 8.12 9.02 12.77", "O 0.55 5.00 12.66", "O 9.95 7.01 12.07"], "others": ["H 7.98 8.40 13.49", "H 0.64 5.58 13.42", "H 2.12 3.44 12.88", "H 5.48 0.17 12.76", "H 8.34 2.97 12.73", "H 2.67 8.64 12.73", "H 5.80 5.50 12.73", "H 0.15 11.18 12.73", "Ge 8.81 8.20 11.34", "Ge 5.11 0.55 11.32", "Ge 7.94 3.34 11.30", "Ge 0.54 10.80 11.29", "Ge 2.30 9.03 11.29", "Ge 6.18 5.11 11.29", "Ge 11.08 5.87 11.29", "Ge 3.33 2.33 11.26", "Ge 4.16 10.00 10.03", "Ge 6.97 1.49 10.03", "Ge 7.12 6.98 10.03", "Ge 9.99 9.87 10.02", "Ge 4.32 4.18 10.00", "Ge 1.39 7.16 10.00", "Ge 1.48 1.33 9.99", "Ge 9.81 4.24 9.99", "Ge 5.64 8.49 8.72", "Ge 8.48 0.02 8.72"]}, "beyond_DFT": {"method": "The RPA is exact exchange and the random-phase approximation's correlation on PBEsol's orbitals, in our DFT code, as single points without spin on the r²SCAN+rVV10 structures, and rSE adds renormalised single excitations. The slabs have one shifted k-point, or 2×2 where that needed a large correction, and 10 Å or more of vacuum, and the response a cutoff of 200 eV, with our DFT code's own corrections for the mesh and that cutoff. A 2×2 mesh moved three such energies by at most 2%, and six with large corrections by 1 to 22% (about 0.02 eV at most). 400 eV moved three on Si(100) by about 1%. These values haven't been checked against measurements.", "k_mesh": "1×1", "reaction": "H₂O(g) → O(surface) + H₂(g)", "mean_from_the_starting_surface_eV": {"RPA": -0.17, "RPA+rSE": -0.39}}, "run_times": ["r²SCAN+rVV10 relaxation of the starting surface in our DFT code, with other functionals' single points (80 atoms): 1,788 s on 16 vCPUs (Intel Xeon).", "r²SCAN+rVV10 relaxations of a gas in our DFT code, with other functionals' single points, 7 runs (1 to 3 atoms): 29 to 800 s each on 8 vCPUs (AMD EPYC).", "relaxations with the treatment undone, on the learned potential PET-MAD-S (1.6): 30 s on 16 vCPUs (Intel Xeon).", "r²SCAN+rVV10 relaxations of the surfaces that products leave behind, in our DFT code, with other functionals' single points (78 atoms): 8,204 s on 16 vCPUs (Intel Xeon).", "HSE06 single points in our DFT code, from r²SCAN+rVV10's states, 2 runs (80 to 84 atoms): 100 to 131 s each on one H100.", "a look for atoms to remove, on the learned potential PET-MAD-S (1.6): 40 s on 16 vCPUs (Intel Xeon).", "basin hopping on the learned potentials PET-MAD-XS and PET-MAD-S (1.6), 2 runs (84 atoms): 805 to 811 s each on 16 vCPUs (Intel Xeon).", "random changes to structures, with no calculation, 2 runs: 6 s each on 4 vCPUs (AMD EPYC).", "relaxations with a learned potential, and not DFT, 3 runs (84 atoms): 1 to 40 s each on one shared H100.", "r²SCAN+rVV10 relaxations of a coverage's candidates in our DFT code, with other functionals' single points (84 atoms): 6,028 s on 16 vCPUs (Intel Xeon).", "r²SCAN+rVV10 relaxations of the surfaces that products leave behind, in our DFT code, with other functionals' single points (82 atoms): 4,359 s on 32 vCPUs (Intel Xeon).", "the RPA on PBEsol's orbitals, in our DFT code, 4 runs (2 to 84 atoms): 11 to 60 s each on one H100."]}